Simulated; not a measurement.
{"formula": "NiPtF2", "space_group": "R-3m", "property": "magnetic moments under pressure", "method": {"name": "r²SCAN+U+rVV10 (U = 2.4 eV on Ni), from cells of slightly less and more volume with the shape and atoms relaxed, at 0 K", "program": "dft", "known_error": "In our tests of r²SCAN on three strongly magnetic metals, the net moment's fall with pressure was within 12% of the measured one in two of them, but three times too small in YFe₂, and in 29 crystals whose d ln m/d ln V was 1 or more, another meta-GGA found no magnetic order in half, and typically differed by a factor of two in the rest."}, "notes": ["Its molecules, chains or layers are only weakly bound to one another, so the modulus, and any slope per GPa, is rough.", "The values leave out spin–orbit coupling.", "The remaining notes are on the crystal's structure and ground state.", "The magnetic orders were compared without spin–orbit coupling, which is strong on Pt, and can change which is lowest.", "r²SCAN+U+rVV10 can choose the wrong magnetic order, or give one to a crystal that really has none."], "caution": "Some of these results are doubtful; see the notes after them.", "values": {"log_moment_slope_with_log_volume": 0.11, "hydrostatic_bulk_modulus_GPa": 34.7}, "structure": {"cell": {"a": 2.761, "c": 25.992}, "sites": [["Ni", "3a", 0, 0, 0], ["Pt", "3b", 0, 0, 0.5], ["F", "6c", 0, 0, 0.3773]], "relaxed_in": "r²SCAN+U+rVV10 (U = 2.4 eV on Ni)", "starting_structure": "a calculated one from the Alexandria database"}, "ground_state": {"method": "r²SCAN+U+rVV10", "program": "dft", "energy_above_hull_meV_per_atom": 539, "magnetic_order": "ferromagnetic", "kind_of_order_is_decided_in_this_method": false}, "notes_on_the_results": {"notes": ["With 2% less and more volume (steps of 0.02 in ln V), and the shape and atoms relaxed, in the same magnetic order, the pressure changes by +0.78 and −0.61 GPa, which is a bulk modulus of 34.7 GPa. Each 1% of volume changes a by 0.10% and c by 0.80%.", "The integral of the spin density's size, which is 0.64 μB per atom, changes by −0.23% when squeezed and by +0.20% when stretched, so d ln m/d ln V is 0.11. The net moment changes by −0.006 and +0.005 μB per formula unit.", "In this method a strain lowers the structure's energy, so it is mechanically unstable, and these results are for it with its symmetry kept.", "The remaining notes are on the crystal's structure and ground state.", "The magnetic order is undecided, since the lowest states are too close to rank with confidence.", "The crystal comes out as a metal with its U, which suits insulators: a U favours moments, and an order of charges or orbitals that would open a gap can be missed."]}, "run_times": {"this_property": ["r²SCAN+U+rVV10 relaxation in a fixed cell, 5 runs (4 atoms, 4,563 k-points, spin-polarised): from 11 s (1 step) to 25 s (3 steps) on 16 vCPUs (AMD EPYC), summing to 88 s."]}}